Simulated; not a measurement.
{"formula": "Tl3AsSe3", "space_group": "R3m", "property": "an insulator's optical gap, which is its quasiparticle gap less the exciton's binding", "method": {"name": "G₀W₀ with the Wannier–Mott model, starting from the crystal as relaxed in r²SCAN+rVV10", "program": "dft", "as_run": ["Optical gap by G₀W₀, with the Wannier–Mott model in place of the Bethe–Salpeter equation, in the DFT code, from r²SCAN's states on its structure from r²SCAN+rVV10. Spin–orbit coupling, phonons and the ions' screening are left out."], "by_quantity": ["optical gap: G₀W₀ and the Wannier–Mott model, for the lowest exciton, which may be dark or indirect; with the binding by the Wannier–Mott model"], "in_general": "The lowest singlet exciton's binding energy is taken off G₀W₀'s gap from r²SCAN, which copper can make 1 eV too low. Spin–orbit coupling, phonons and the ions' screening are left out. The result missed 45 measured optical gaps above 3 eV by 0.4 eV on average, against HSE06's 0.8. It was 0.3 eV too high in d⁰ and f⁰ oxides under 5 eV, probably partly because our basis is incomplete, and averaged 0.3 too low above 5 eV. The DFT code calculates the quasiparticle levels and solves the equation. Our own scripts extrapolate both in k-points and basis, subtract the binding from the gap, and use the Wannier–Mott formula for an exciton that is too wide.", "caveats": ["No parameter was fitted to measurement, but r²SCAN is G₀W₀'s usual start here because it came nearest to measured gaps in tests, which may have included this crystal."]}, "notes": ["Optical gap by G₀W₀, with the Wannier–Mott model in place of the Bethe–Salpeter equation, in the DFT code, from r²SCAN's states on its structure from r²SCAN+rVV10. Spin–orbit coupling, phonons and the ions' screening are left out."], "values": {"optical_gap_by_G₀W₀_and_the_Wannier–Mott_model_in_eV": "1.32 (with the binding by the Wannier–Mott model)", "energy_of_the_lowest_direct_exciton_by_G₀W₀_and_the_Wannier–Mott_model_in_eV": 1.32, "excess_of_the_least_direct_gap_over_the_band_gap_by_G₀W₀_before_the_exciton_in_eV": 0, "binding_energy_of_the_exciton_that_the_optical_gap_counts_in_eV": "0.02 (by the Wannier–Mott model)", "band_gap_by_G₀W₀_before_the_exciton_in_eV": 1.34, "is_found_to_have_a_dark_or_weak_lowest_exciton_with_no_bright_line_within_0.4_eV_(counted_as_no_if_its_brightness_isn't_calculated)": false}, "structure": {"cell": {"a": 9.901, "c": 7.114}, "sites": [["Tl", "9b", 0.1288, 0.8712, 0], ["As", "3a", 0, 0, 0.5906], ["Se", "9b", 0.1257, 0.8743, 0.4428]], "relaxed_in": "r²SCAN+rVV10", "starting_structure": "a calculated one from the Materials Project"}, "notes_on_the_results": {"notes": ["Band gap by G₀W₀: 1.34 eV, direct, at the zone-boundary point k = (0, 1, 0.5). Here k is in the reciprocal axes of the conventional cell.", "The bands' curvature at r²SCAN's least direct gap suggests an exciton with a radius of 34 Å, too wide for the equation's k-meshes, so the equation wasn't tried. The Wannier–Mott model stands in, with r²SCAN's masses and an electronic permittivity of 10.60 by perturbation theory. It gives a binding energy of 0.02 eV. The exciton's brightness isn't calculated.", "Optical gap: 1.32 eV, with a numerical error of about 0.07 eV.", "Spin–orbit coupling narrows r²SCAN's gap by 0.10 eV, which isn't included."], "on_the_method": {"caveats": ["The bands' curvature at r²SCAN's least direct gap suggests an exciton with a radius of 34 Å, too wide for the equation's k-meshes, so the equation wasn't tried. The Wannier–Mott model stands in, with r²SCAN's masses and an electronic permittivity of 10.60 by perturbation theory. It gives a binding energy of 0.02 eV."], "uncertainty_of_the_calculation": {"optical gap": "0.07 eV"}}}, "run_times": {"this_calculation": ["G₀W₀@r²SCAN quasiparticle energies with their ground state, 4 runs (7 atoms): from 36 s (4 k-points, 508 bands, 100 eV screening cutoff) to 5.3 min (4 k-points, 1,032 bands, 165 eV screening cutoff) on 4 vCPUs (Intel Xeon), summing to 13 min.", "G₀W₀@r²SCAN quasiparticle energies with their ground state, 2 runs (7 atoms): 5.4 min (4 k-points, 1,980 bands, 260 eV screening cutoff) and 8.9 min (4×4×4 k-mesh, 508 bands, 100 eV screening cutoff) on 16 vCPUs.", "r²SCAN+rVV10 single point with band energies (7 atoms, 5×5×5 k-mesh, bands at 13 k-points): 13 s on 4 vCPUs (Intel Xeon).", "r²SCAN single point, 2 runs (7 atoms): 5 s (54 k-points) and 12 s (6×6×6 k-mesh) on 4 vCPUs (Intel Xeon).", "r²SCAN single point with band energies, 5 runs (7 atoms): from 7 s (5×5×5 k-mesh, bands at 2 k-points) to 24 s (5×5×5 k-mesh, bands at 103 k-points) on 4 vCPUs (Intel Xeon), summing to 74 s.", "r²SCAN DFPT permittivity and Born charges with their ground state (7 atoms, 448 k-points, 896-point k-mesh for the field's response in a reduced basis, 7,744-point k-mesh for the sum of the electric susceptibility): 9.9 min on 16 vCPUs (Intel Xeon).", "r²SCAN+SOC single point with band energies (7 atoms, 100 k-points, with a search for the band edges over many further k-points): 59 s on 16 vCPUs (AMD EPYC).", "Together these used 7.7 vCPU-hours."]}}